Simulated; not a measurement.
{"formula": "ZrFe2", "space_group": "Fd-3m", "property": "relaxed structure and ground state", "method": {"name": "LDA", "program": "dft", "in_general": "The crystal is relaxed with density functional theory in a plane-wave PAW code, using LDA, the local density approximation, with spin. DFT starts from a learned potential's guess (PET-MAD or PET-OMat) where that lies near the starting structure, and from the starting structure too where the guess goes far. A few collinear magnetic orders are tried wherever a moment survives, and the relaxation keeps the starting symmetry unless such an order lowers it. All this is at 0 K, for perfectly ordered crystals, without zero-point energy, spin–orbit coupling, a Hubbard U or long-range dispersion forces.", "caveats": ["Its PAW files were made for PBE, and in tests two programs' LDA formation energies typically differed by 0.01 eV per atom, and by 0.02 in oxides."]}, "structure": {"origin_choice": 2, "cell": {"a": 6.792}, "sites": [["Zr", "8a", 0.125, 0.125, 0.125], ["Fe", "16d", 0.5, 0.5, 0.5]], "relaxed_in": "LDA", "starting_structure": "a measured one from the Crystallography Open Database", "before_relaxation": {"space_group": "Fd-3m", "origin_choice": 2, "cell": {"a": 7.087}, "sites": [["Zr", "8a", 0.125, 0.125, 0.125], ["Fe", "16d", 0.5, 0.5, 0.5]]}}, "values": {"volume_Å3_per_atom": 13.05, "density_g_per_cm3": 8.6, "formation_energy_eV_per_atom": -0.242, "band_gap_eV": 0.0, "magnetic_order": "ferrimagnetic", "net_spin_moment_μB_per_formula_unit": 0.58, "largest_atomic_spin_moment_μB": 1.21}, "measured": ["Measured at an unlisted temperature: a = 7.087 Å (Brückner et al., Physica Status Solidi 23, 475, 1967; COD 1523305). The relaxed volume is 12.0% smaller."], "notes_on_the_results": {"notes": ["Relaxed ZrFe₂: space group Fd-3m, 6 atoms in the primitive cell, 13.05 Å³ per atom, 8.60 g/cm³", "Neighbours: Zr has 12 Fe at 2.82 Å and 4 Zr at 2.94 Å. Fe has 6 Fe at 2.40 Å and 6 Zr at 2.82 Å [icosahedron].", "Formation energy: −0.242 eV per atom, from ω-Zr (space group P6/mmm; LDA puts this form 15 meV per atom lower than hcp Zr) and hcp Fe (space group P6_3/mmc; LDA puts this form 160 meV per atom lower than bcc Fe).", "Magnetism: ferrimagnetic, with a net moment of 0.58 μB per formula unit (μ₀M = 0.172 T). Spins are opposed in 1/4 of the Fe–Fe pairs at 2.40 Å. The moments within atomic spheres, whose radii are about 0.4 of each atom's shortest bond and so grow with it, are Zr −0.02 and −0.11; Fe 1.21, 0.90 and −0.90 μB.", "This is the lowest state found from 12 collinear starts. On the structure relaxed from parallel spins, rougher runs with fewer k-points give the states these energies in meV per Fe, by the share of Fe–Fe pairs that are opposed: parallel, 0; none at 2.40 Å and half at 4.16 Å (1.1 μB on only 3/4 of the Fe), +4.0; 1/3 at 2.40 Å and 2/3 at 4.16 Å (0.6 μB on Fe), +28; 2/3 at 2.40 Å and 2/3 at 4.16 Å (0.4 μB on Fe), +29. The order that ends lowest has 1/4 at 2.40 Å and half at 4.16 Å opposed. With each relaxed and with the full k-points, this state lies 5.5 meV per Fe below parallel spins. The list leaves out the state without moments, which lies at +32.", "This order strains the crystal by up to 0.8%, which is averaged out in the structure above.", "Band gap (LDA): none, so it is a metal. The density of states at the Fermi level, averaged over about 0.1 eV, is 1.01 per eV per atom. Its spin polarisation is 8%, in favour of the minority spin."]}, "run_times": {"this_calculation": ["LDA single point, 11 runs: from 6 s (6 atoms, 432 k-points, spin-polarised, light settings) to 51 s (12 atoms, 256 k-points, spin-polarised, light settings) on 4 vCPUs (AMD EPYC), summing to 4.0 min.", "LDA relaxation, 2 runs (6 atoms, spin-polarised): 8 s (432 k-points, 8 steps) and 21 s (8×8×8 k-mesh, 7 steps) on 4 vCPUs (AMD EPYC).", "LDA relaxation (12 atoms, 256 k-points, spin-polarised, 6 steps): 15 s on 16 vCPUs (AMD EPYC).", "LDA single point, 9 runs (spin-polarised, light settings): from 7 s (6 atoms, 7×7×7 k-mesh) to 40 s (12 atoms, 256 k-points) on 4 vCPUs (AMD EPYC), summing to 3.6 min.", "LDA single point (6 atoms, 432 k-points, spin-polarised, light settings): 14 s on 16 vCPUs (AMD EPYC).", "LDA single point with band energies (12 atoms, 500 k-points, bands at 154 k-points, spin-polarised): 17 s on 16 vCPUs (AMD EPYC).", "Together these used 45 vCPU-minutes."]}}